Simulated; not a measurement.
{"fragment": "N", "formula": "N", "covered_by": "F*, 14 in the cell, or 13.6 a nm²", "face": "Ir(111)", "about": "Part of a network of reactions for the thermal atomic layer deposition of Ir on itself. The slab was cut from the crystal at rev-vdW-DF2's lattice (a = 3.859 Å), and is 11.1 Å thick, with its lowest 67% of atoms held. In rev-vdW-DF2's tests of this slab with Cl, CO and an adatom, a finer k-mesh than the energies' moved an energy of adsorption by up to 0.02 eV (1.0%), a wider cell (where the site was the same) by 0.05 eV (2.3%), and more held layers by 0.06 eV (2.9%), where the percentages are of those energies' mean size.", "method": "Plane-wave PAW DFT in our DFT code. rev-vdW-DF2 made the structures and vibrations, from starts that learned potentials proposed, and r²SCAN+rVV10, optB88-vdW and RPBE are single points on those structures. optB88-vdW is close kin to rev-vdW-DF2, so their agreement shows little. RPBE has no dispersion, so it binds large fragments too weakly, to the slab and to each other. A star marks what is adsorbed. Energies are electronic, with no zero-point energy unless they say so. PET-MAD ran with D3 dispersion. The slab is Ir96, with its lowest 64 atoms held, in a cell of 1.03 nm² by 27.5 Å, with a dipole correction. Its k-mesh is 2×2 shifted for structures and 3×3 shifted for energies, which are extrapolated from a Gaussian smearing of 0.2 eV. Each energy had a search for lower electronic states. rev-vdW-DF2's also tested for a magnet, and the other methods have spin only where it found one. In a bond or a structure the slab's atoms are marked (s) and the layer's (l), and z is from the slab's highest atom under the layer alone. Atoms count as bonded within 1.22 times the sum of their covalent radii plus 0.1 Å, and hollows of different stacking aren't told apart. Wavenumbers are with the slab held still, so by the reduced mass the stretch of a bond to one of its atoms is too low, by up to about half where that atom is much the lighter. The layer is held still too, so the stretch of a heavy atom's bond to one of its light atoms can be several times too low. The layer's copies are spectators, and whatever the equation names is added to them. Every structure has that same count, which stay whole on the slab but are arranged anew, and its energy is taken against the layer alone, as its own search arranged it, which needn't be the lowest way. What is added can squeeze the spectators into the rest of a small cell, which can cost more than on a wide face at this coverage. Only a metal atom that is added, bare or in a complex, may bond to spectators, and not if one of its ligands is their like. Any other bond to one counts as another species, and so as another step. Whether such a layer would form, or last at a process's temperature, isn't tested here.", "the_layer_alone_in_rev-vdW-DF2": {"copies_by_their_bonds": {"F to 1 Ir": 14}}, "known_errors": ["Against 9 binding energies of H, O and small molecules on Ru, Rh and Ir, derived from measurements, the mean absolute error was 0.33 eV (29% of the mean size) in rev-vdW-DF2, 0.49 (43%) in r²SCAN+rVV10, 0.33 (29%) in optB88-vdW and 0.29 (25%) in RPBE. In rev-vdW-DF2, all of them were too strong. RPBE's error is mostly that of NH₃ and two alkanes, which it binds too weakly or not at all. In rev-vdW-DF2, 7 differences between them of over 0.2 eV (0.61 on average) were 25% off, and 100% had the right sign. So rev-vdW-DF2 missed our pass mark (0.2 eV and 25%, with differences under 50% off and 85% right in sign). Trends between faces are barely tested. No measured case had a halogen, a precursor or a large ligand, or was on Mo or a compound.", "That check is of clean faces. Among spectators only two values were checked, water's binding among O on Ru and CO's barrier to burning among O on Rh (with 0.44 of a layer, against the measured 0.5), and the mean absolute error was 0.18 eV (20% of the mean size) in rev-vdW-DF2, 0.33 (37%) in r²SCAN+rVV10, 0.18 (21%) in optB88-vdW and 0.27 (30%) in RPBE. These are too few for a pass.", "A lower arrangement may exist. A fragment that is no step's reactant has seldom had such a start.", "Of 161 random states and tops on covered faces, a search twice as long from another seed found one lower by over 0.1 eV for 29 (18%), by 1.12 eV at most, and only a higher one for 25. It found one for 1 of the 2 that had none.", "In 14 random cases with no spin in the narrower cells, VASP's r²SCAN+rVV10 gave the saddles' heights over their two ends within 0.008 eV of this program's on average (1.0% of their mean size), and 0.04 eV at worst."], "search": "The learned potential PET-MAD relaxed 56 starts, and then 32 changes to the lowest. Another learned potential relaxed the lowest again. DFT relaxed 3 of the proposed structures.", "reaction": "NH3(g) → N* + 1.5 H2(g)", "its_energy_eV": {"covered": {"rev-vdW-DF2": 1.66, "r²SCAN+rVV10": 1.72, "optB88-vdW": 1.68, "RPBE": 2.21, "range": "0.55 eV, 30% of their mean size (0.06 eV without RPBE)", "signs": "agree"}, "clean": {"rev-vdW-DF2": 0.49, "r²SCAN+rVV10": 0.52, "optB88-vdW": 0.51, "RPBE": 0.91}}, "rise_from_the_clean_face_eV": {"rev-vdW-DF2": 1.16, "r²SCAN+rVV10": 1.2, "optB88-vdW": 1.17, "RPBE": 1.3, "range": "0.14 eV, 12% of their mean size (0.04 eV without RPBE)", "signs": "agree"}, "in_rev-vdW-DF2": {"bonded": "N to 3 Ir", "bonded_on_the_clean_face": "N to 3 Ir", "bonds_to_the_slab_Å": {"N1–Ir(s)": [1.88, 1.89, 2.06]}, "bader_charge_e": -0.62, "work_function_eV": {"the_layer_alone": 8.56, "with_it": 8.59}, "wavenumbers_cm-1": "397 547 611", "to_the_nearest_spectators_Å": ["N1–F(l) 2.40", "N1–F(l) 2.98", "N1–F(l) 3.36"], "structure_Å": "N1 0.00 0.00 1.06; Ir(s) -1.42 -0.59 -0.03; Ir(s) -0.01 1.84 0.14; Ir(s) 1.41 -0.60 -0.04; F(l) 0.00 2.19 2.03; F(l) 0.00 -2.86 1.89; F(l) -2.73 1.77 1.89"}, "run_times": ["a search for a fragment's layers with the learned potential PET-MAD (118 atoms): 2,085 s on 16 vCPUs (AMD EPYC).", "anneals by molecular dynamics, and relaxations with a learned potential, and not DFT (110 atoms): 94 s on one shared H100.", "relaxations with a learned potential, and not DFT, 2 runs (110 to 111 atoms): 1 s each on one shared H100.", "rev-vdW-DF2 relaxation of a slab in our DFT code, 7 runs (110 to 111 atoms): 66 to 419 s each on 16 vCPUs (AMD EPYC, Intel Xeon).", "rev-vdW-DF2 single point on a slab in our DFT code, with a search for lower electronic states, 3 runs (110 to 111 atoms): 64 to 786 s each on 16 vCPUs (AMD EPYC, Intel Xeon).", "a search for a fragment's poses with the learned potential PET-MAD (97 atoms): 43 s on 16 vCPUs (AMD EPYC).", "a search for a fragment's poses among spectators with the learned potential PET-MAD (111 atoms): 445 s on 16 vCPUs (Intel Xeon).", "r²SCAN+rVV10 single point on a slab in our DFT code, with a search for lower electronic states, 2 runs (110 to 111 atoms): 309 to 560 s each on 16 vCPUs (AMD EPYC, Intel Xeon).", "optB88-vdW single point on a slab in our DFT code, with a search for lower electronic states, 2 runs (110 to 111 atoms): 61 to 76 s each on 16 vCPUs (AMD EPYC).", "RPBE single point on a slab in our DFT code, with a search for lower electronic states, 2 runs (110 to 111 atoms): 54 to 61 s each on 16 vCPUs (AMD EPYC).", "rev-vdW-DF2 force constants of an adsorbate by finite differences in our DFT code (111 atoms): 217 s on 16 vCPUs (AMD EPYC)."]}